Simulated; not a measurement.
{"formula": "NiO", "space_group": "Fm-3m", "property": "electronic permittivity and Born charges", "method": {"name": "HSE06 perturbation theory, with the ions held, on the structure from r²SCAN+U (U = 2.4 eV on Ni), in its magnetic order and averaged over that order's domains", "program": "dft", "known_error": "In our tests of HSE06 on 15 magnetic insulators, beside four in which it gave no value or didn't finish, the electronic permittivity was typically 6% from the measured one, and no crystal's mean error was much over 10%, except in two compounds of Eu, whose values were 20 and 51% too high."}, "notes": ["The indices and the reflectance, at normal incidence, hold well below the gap and above the vibrations, and the polarisability is by Clausius and Mossotti's relation.", "The structure's stability wasn't tested in HSE06.", "The remaining notes are on the crystal's structure and ground state.", "In our tests on oxides of divalent Mn or Ni, the gap in r²SCAN with a U was mostly too narrow, by up to 1.8 eV.", "r²SCAN+U can choose the wrong magnetic order, or give one to a crystal that really has none."], "caution": "The crystal's structure or ground state is in some doubt; see the notes after the results.", "values": {"electronic_permittivity": 5.11, "refractive_index": 2.26, "principal_refractive_indices": [2.26, 2.26, 2.26], "birefringence": 0.0, "reflectance_below_the_gap": 0.149, "electronic_polarisability_Å3_per_formula_unit": 2.52, "electronic_permittivity_tensor": [[5.11, 0, 0], [0, 5.11, 0], [0, 0, 5.11]], "born_charges_e": [{"site": "Ni", "mean": 2.2}, {"site": "O", "mean": -2.2}]}, "measured": ["The measured electronic permittivity is 5.25, at room temperature, by infrared reflectivity, on a single crystal (Kant et al., 2010).", "The measured refractive index is 2.37, for light of 671 nm (assessed by Fleischer et al., U.S. Geological Survey Bulletin 1627, 1984).", "An index that is measured with visible or near-infrared light lies above its long-wavelength limit, and the more so the nearer the light is to the gap.", "Measured: electronic permittivity 5.7 (298 K).", "Measured: electronic permittivity 5.4.", "Measured: refractive index 2.37 (293 K).", "Measured: refractive index 2.37 (at 670.8 nm).", "Measured: refractive index 2.26 (298 K, in the visible).", "Measured: size of the birefringence 0.003 (at 590 nm, thin layer, single antiferromagnetic domain below Néel temperature, optic axis [111], approximate)."], "structure": {"cell": {"a": 4.183}, "sites": [["Ni", "4a", 0, 0, 0], ["O", "4b", 0.5, 0.5, 0.5]], "relaxed_in": "r²SCAN+U (U = 2.4 eV on Ni)", "starting_structure": "a measured one from the Crystallography Open Database"}, "ground_state": {"method": "r²SCAN+U", "program": "dft", "energy_above_hull_meV_per_atom": 0, "magnetic_order": "antiferromagnetic"}, "notes_on_the_results": {"notes": ["The remaining notes are on the crystal's structure and ground state.", "The lowest calculated mixture of competing phases rests on the fitted energy of Ni, with which that metal's compounds are usually off by 0.1 eV for each of its atoms, and seldom by over 0.3. Alloys and other metal-rich compounds of Ni are left out in r²SCAN+U, and one of them might lower the mixture."]}, "run_times": {"this_property": ["HSE06 single point (4 atoms, 64 k-points, spin-polarised): 27 s on 16 vCPUs (Intel Xeon).", "HSE06 DFPT permittivity and Born charges with their ground state (4 atoms, 64 k-points, 256-point k-mesh for the field's response in a reduced basis, 4×4×4 k-mesh for the exact exchange in that response, spin-polarised): 16 min on 16 vCPUs (Intel Xeon).", "Together these used 4.5 vCPU-hours."]}}